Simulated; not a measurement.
{"formula": "LuNiO3", "space_group": "P2_1/c", "property": "magnetic ground state among collinear orders", "method": {"name": "r²SCAN", "program": "dft", "known_error": "On insulators without a U in our tests, it told rightly whether a magnet has a net moment or is an antiferromagnet in 124 of 135, missed measured ordered moments by 0.4 μB on average, and gave an order to 9 of 22 that really have none. Its competing phases and elements may have used one too. Put on one zero, their energies agreed within 0.13 meV per atom in nine of ten, but about one magnetic run in fifty ended in another state."}, "notes": ["The moments are spins alone, and a site's is that within a sphere whose radius is about 0.4 of its atom's shortest bond.", "A label such as Ni1 counts that element's sites, in the structure's order.", "The measured crystal that matches it was made under high pressure, and may be only metastable at normal pressure."], "caution": "Some of these results are doubtful; see the notes after them.", "structure": {"cell": {"a": 5.09, "b": 5.474, "c": 8.904, "beta": 124.68}, "sites": [["Lu", "4e", 0.2271, 0.0783, 0.7497], ["Ni", "2a", 0, 0, 0], ["Ni", "2d", 0.5, 0, 0.5], ["O", "4e", 0.142, 0.1884, 0.4462], ["O", "4e", 0.2603, 0.7016, 0.4435], ["O", "4e", 0.3667, 0.0358, 0.2551]], "relaxed_in": "r²SCAN", "starting_structure": "a measured one from the Crystallography Open Database"}, "values": {"magnetic_order": "ferromagnetic", "kind_of_order_is_decided_in_this_method": true, "net_moment_μB_per_formula_unit": 1.0, "magnetisation_T": 0.23, "site_moments_μB": {"Ni1": 1.33, "Ni2": 0.47}, "list_of_orders": [{"order": "parallel spins", "energy_meV_per_magnetic_atom": 0}, {"order": "spins opposed in half of the Ni1–Ni2 pairs at 3.66 Å, none at 3.74 Å, none of the Ni1–Ni1 pairs at 5.09 Å and half at 5.23 Å", "energy_meV_per_magnetic_atom": 11.0}, {"order": "spins opposed in none of the Ni1–Ni2 pairs at 3.66 Å, half at 3.74 Å, all of the Ni1–Ni1 pairs at 5.09 Å and half at 5.23 Å", "energy_meV_per_magnetic_atom": 12.4}]}, "measured": ["The measured magnetic order is antiferromagnetic, at 2 K, by neutron diffraction, on a powder (Serrano-Sánchez et al., 2022).", "The measured ordered moment of its Ni atoms is 1.4 μB, the larger of two Ni sites' moments, at 2 K, by neutron diffraction, on a powder (Serrano-Sánchez et al., 2022).", "A real order can be non-collinear, or repeat over a longer distance than any of the few arrangements that are calculated.", "An ordered moment that is measured by neutrons includes the orbital part, and in an antiferromagnet is lowered by zero-point fluctuations of the spins, while a calculated one is the spin within a sphere."], "ground_state": {"method": "r²SCAN", "program": "dft", "energy_above_hull_meV_per_atom": 0}, "notes_on_the_results": {"notes": ["By their coarse meshes of k-points, the list's energies can be several meV off.", "The crystal's structure is within 0.1 Å of space group Pnma.", "Learned potentials relaxed some other structures of this formula and put them higher, and DFT didn't calculate them, so one may still be lower.", "The pairs that O bridges at over 140° are Ni–O–Ni at 3.66 Å (144°) and 3.74 Å (145°).", "This is the lowest state found from 18 collinear starts. The list's distances and energies, per Ni, are from rougher runs with fewer k-points, on the structure relaxed from parallel spins. With the two compared states relaxed and with the full k-points, the best other state of short period (spins opposed in all of the Ni1–Ni1 pairs at 5.09 Å and half at 5.23 Å) lies 11.8 meV per Ni higher. An order that turns over less often, as with two layers up and two down, lies closer to parallel spins, at +9.8 meV per Ni with the full k-points, but isn't counted as the best other state. The gap depends on the magnetic order: on the k-points of the final runs in r²SCAN, an order with opposed spins at +11.8 meV per Ni has a gap about 0.6 eV wider than the given order's. The list leaves out further states, from +14.5 up.", "Without a U, the gap in r²SCAN of a compound with moments on an open d shell can be several times too narrow."]}}